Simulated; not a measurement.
{"formula": "Hg(PF6)Cl", "space_group": "C2", "property": "relaxed structure and formation energy", "method": {"name": "r²SCAN+rVV10", "program": "dft", "known_error": "On layered crystals in our tests, it missed measured formation enthalpies by 0.08 eV per atom and volumes by 1.9% on average; but in 131 F-rich crystals, r²SCAN+rVV10, mostly without a U, made every volume smaller than the measured one, by 6% on average. Its competing phases and elements may have used any of our builds. Put on one zero, their energies agreed within 0.13 meV per atom in nine of ten, but about one magnetic run in fifty ended in another state."}, "notes": ["The values with spin–orbit coupling rest on a further run, with no atom moved. All the others leave it out.", "The hull is built from a list of measured and predicted phases of these elements, in the same method. Most of those were relaxed by a learned potential and then loosely by DFT, which in a few left the potential's cell as it was.", "A label such as F1 counts that element's sites, in the structure's order.", "Our list of phases has no other structure of this formula, so none was compared.", "The gap of a halide in r²SCAN+rVV10 is typically 25 to 35% too narrow, by our tests."], "values": {"formation_energy_eV_per_atom": -2.308, "energy_above_hull_meV_per_atom": 0, "cohesive_energy_eV_per_atom": 3.52, "band_gap_eV": 2.55, "gap_is_direct": false, "least_direct_gap_eV": 2.78, "density_g_per_cm3": 4.89, "volume_Å3_per_atom": 14.37, "magnetic_order": "none", "formation_energy_with_spin_orbit_eV_per_atom": -2.303, "band_gap_with_spin_orbit_eV": 2.54, "least_direct_gap_with_spin_orbit_eV": 2.73, "dimensions_of_bonding": 3, "is_polar": true, "nearest_neighbours_Å": {"P–F": 1.59, "Hg–Cl": 2.41}, "neighbours": {"Hg": "2 Cl at 2.41 Å and 4 F (2 at 2.48 and 2 at 2.67 Å)", "P": "6 F (2 at 1.59, 2 at 1.62 and 2 at 1.65 Å)", "Cl": "2 Hg at 2.41 Å (139° apart)", "F1": "1 P at 1.65 Å and 1 Hg at 2.48 Å (P–F–Hg 109°)", "F2": "1 P at 1.59 Å", "F3": "1 P at 1.62 Å and 1 Hg at 2.67 Å (P–F–Hg 123°)"}, "lowest_mixture_of_other_formulas": [{"formula": "PF5", "space_group": "P6_3/mmc", "share_of_atoms": 0.667, "formation_energy_eV_per_atom": -2.827, "structure_is_from": "the Materials Project"}, {"formula": "HgCl2", "space_group": "Pnma", "share_of_atoms": 0.167, "formation_energy_eV_per_atom": -0.845, "structure_is_from": "the Materials Project"}, {"formula": "HgF2", "space_group": "Pnma", "share_of_atoms": 0.167, "formation_energy_eV_per_atom": -1.662, "structure_is_from": "the Materials Project"}], "energy_above_that_mixture_meV_per_atom": -6}, "structure": {"cell": {"a": 7.534, "b": 7.757, "c": 4.512, "beta": 101.23}, "sites": [["Hg", "2a", 0, 0, 0], ["P", "2a", 0, 0.5623, 0], ["Cl", "2b", 0, 0.1084, 0.5], ["F", "4c", 0.1115, 0.7161, 0.2096], ["F", "4c", 0.1154, 0.4197, 0.2078], ["F", "4c", 0.1501, 0.567, 0.7887]], "relaxed_in": "r²SCAN+rVV10", "before_relaxation": {"source": "a calculated one from the Alexandria database", "space_group": "P1", "cell": {"a": 4.557, "b": 5.446, "c": 6.014, "alpha": 91.72, "beta": 95.88, "gamma": 100.24}, "sites": [["Hg", "1a", 0, 0, 0], ["P", "1a", 0.0192, 0.4295, 0.5879], ["Cl", "1a", 0.5004, 0.9034, 0.1259], ["F", "1a", 0.1776, 0.2733, 0.4139], ["F", "1a", 0.249, 0.3512, 0.8016], ["F", "1a", 0.2578, 0.6813, 0.5672], ["F", "1a", 0.7838, 0.1691, 0.6289], ["F", "1a", 0.7913, 0.4979, 0.3876], ["F", "1a", 0.8587, 0.5749, 0.7752]]}}, "notes_on_the_results": {"notes": ["DFT reaches this structure both by itself and after a learned potential has taken the relaxation's first steps. No distortion of lower symmetry was looked for, except any that an order of spins or orbitals brings, so the crystal may be unstable against one.", "The crystal's relaxation began in space group P1 with 9 atoms in the primitive cell, and ended within 0.03 Å of the higher symmetry of space group C2.", "Through its 2 Cl and 4 F, Hg shares an edge with 1 P, and corners with 2 Hg (Hg–Cl–Hg 139°) and 2 P. Through its 6 F, P shares an edge with 1 Hg, and corners with 2 Hg.", "The formation energy is relative to solid Hg, black P (measured enthalpies usually start from red P or else from white P, which lies higher), Cl₂ molecules and F₂ molecules.", "The HgF₂ in the mixture lies 8 meV per atom below a measured form, which is in space group Fm-3m (COD 1010580).", "No moments survive from a start with parallel spins.", "The band gap is indirect, from the zone-boundary point k = (0.5, 0.5, −0.5) to Γ. The least direct gap lies at Γ. Here k is in the reciprocal axes of the conventional cell."]}, "run_times": {"relaxation_and_ground_state": ["The learned potential PET-MAD, first guess at the structure, which DFT may not use (9 atoms): 11 s on 4 vCPUs (AMD EPYC).", "r²SCAN+rVV10 single point, 3 runs (9 atoms): from 11 s (48 k-points) to 20 s (72 k-points, spin-polarised) on 4 vCPUs (Intel Xeon), summing to 51 s.", "r²SCAN+rVV10 relaxation, 5 runs (9 atoms): from 5 s (48 k-points, 2 steps) to 25 s (72 k-points, 14 steps) on 16 vCPUs, summing to 60 s.", "r²SCAN+rVV10 single point with band energies (9 atoms, 72 k-points, bands at 250 k-points): 16 s on 16 vCPUs (Intel Xeon).", "r²SCAN+rVV10 single point with band energies, 2 runs (9 atoms, 72 k-points): 10 s (bands at 30 k-points) and 19 s (bands at 51 k-points) on 4 vCPUs.", "r²SCAN+rVV10+SOC single point with band energies (9 atoms, 48 k-points, bands at 13 k-points): 8 s on 16 vCPUs (Intel Xeon).", "Together these used 28 vCPU-minutes."]}}